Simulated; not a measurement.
{"series": "A molecule breaks one of a surface atom's bonds (the etchant: HF; the proton's relay: none; the surface: Si(100)-(2×1), with one F on each dimer atom; the site: 1; the atom's end groups at first: F; the atom's replaced neighbours: 1 Ge; the kind of bond: one to the solid; the earlier steps' gas: F₂)", "what_changes": "the number of earlier steps on that atom, and where an atom has unlike bonds the one that breaks", "about": "These values are gathered from the members' own records, and the series may have further members that aren't given here. A pair of members is compared in the methods that have both. The methods disagree on it if two put it in opposite orders, each by more than any stated margin, and it's otherwise too close to tell if one is within that margin. Signs are counted likewise. A percentage is null where the mean size is within the margin. Agreement between methods doesn't show that they're right.", "quantities": [{"quantity": "the barrier from the lowest earlier minimum on the surface to the saddle, in eV", "methods_and_checks": [{"for": ["0, (*Ge)(*Si)(*SiF)SiF, bond to *SiF (a dimer bond)"], "about": "Plane-wave PAW DFT on slabs in the DFT code, with no zero-point terms. A learned potential proposed the structures, r²SCAN+rVV10 converged them, and any other method is a single point on those. Where 17 saddles from the same search were set against experiments, mostly for small molecules on silicon and metals, r²SCAN+rVV10's energy from the gas was off by 0.38 eV on average (70% of their mean size), and too low in 16. Against seven measured activation energies of eliminations from silanes, halodisilanes and germanes in the gas, r²SCAN+rVV10 with zero-point terms was off by 0.18 eV on average (8%), and missed our mark on the changes between like reactions (0.28 eV off, or about 100% of their mean size). On those molecules ωB97M-V (7%) and CCSD(T) (5%) met our marks. The highest step of one atom's removal didn't predict the measured activation energies of eight whole etches of Si and SiO₂, and missed our mark. Three of those, all by halogens or their atoms, had a stage for which no path to a stable product was found, and the other five were off by 0.8 eV on average (about 80%). RPBE has no dispersion term, so can put a state that dispersion binds, as it does a large adsorbed molecule, far too high. The methods' agreement is therefore also counted without it."}, {"for": ["1, (*Ge)(*Si)SiF₂, bond to *Ge (a back bond)", "2, (*Si)SiF₃, bond to *Si (a back bond)"], "about": "Plane-wave PAW DFT on slabs in the DFT code, with no zero-point terms. A learned potential proposed the structures, r²SCAN+rVV10 converged them, and any other method is a single point on those. Where 17 saddles from the same search were set against experiments, mostly for small molecules on silicon and metals, r²SCAN+rVV10's energy from the gas was off by 0.38 eV on average (70% of their mean size), and too low in 16. Against seven measured activation energies of eliminations from silanes, halodisilanes and germanes in the gas, r²SCAN+rVV10 with zero-point terms was off by 0.18 eV on average (8%), and missed our mark on the changes between like reactions (0.28 eV off, or about 100% of their mean size). On those molecules ωB97M-V (7%) and CCSD(T) (5%) met our marks. The highest step of one atom's removal didn't predict the measured activation energies of eight whole etches of Si and SiO₂, and missed our mark. Three of those, all by halogens or their atoms, had a stage for which no path to a stable product was found, and the other five were off by 0.8 eV on average (about 80%). RPBE has no dispersion term, so can put a state that dispersion binds, as it does a large adsorbed molecule, far too high. The methods' agreement is therefore also counted without it. A value “on a cluster” is a hybrid's on the slab, corrected to the named method on a cluster that is cut from it, and so isn't independent of that hybrid's."}], "members": [{"member": "0, (*Ge)(*Si)(*SiF)SiF, bond to *SiF (a dimer bond)", "r²SCAN+rVV10": 1.56, "HSE06-D3(BJ)": 1.61, "rev-vdW-DF2": 1.46, "RPBE": 1.5, "ωB97M-V": 1.69}, {"member": "1, (*Ge)(*Si)SiF₂, bond to *Ge (a back bond)", "r²SCAN+rVV10": 1.32, "CCSD(T) on a cluster": 1.66, "HSE06-D3(BJ)": 1.47, "rev-vdW-DF2": 1.3, "RPBE": 1.33, "ωB97M-V": 1.56}, {"member": "2, (*Si)SiF₃, bond to *Si (a back bond)", "note": "Earlier steps left its group in a pit, and the value includes the relief of any strain there.", "r²SCAN+rVV10": 1.36, "CCSD(T) on a cluster": 1.77, "HSE06-D3(BJ)": 1.5, "rev-vdW-DF2": 1.31, "RPBE": 1.34, "ωB97M-V": 1.6}], "agreement": {"margin": 0.03, "all methods but RPBE and CCSD(T) on a cluster": {"on_each_member's_sign": {"agree": 3, "disagree": 0}, "on_each_pair's_order": {"agree": 2, "disagree": 0, "too_close_to_tell": 1}}, "all methods": {"on_each_member's_sign": {"agree": 3, "disagree": 0}, "on_each_pair's_order": {"agree": 2, "disagree": 0, "too_close_to_tell": 1}}, "HSE06-D3(BJ) against r²SCAN+rVV10": {"on_each_member's_sign": {"agree": 3, "disagree": 0}, "on_each_pair's_order": {"agree": 2, "disagree": 0, "too_close_to_tell": 1}, "mean_difference": 0.113, "mean_absolute_difference_as_percent_of_the_mean_size": 8.0, "mean_absolute_difference_in_changes_between_members_as_percent_of_their_mean_size": 41.7}, "rev-vdW-DF2 against r²SCAN+rVV10": {"on_each_member's_sign": {"agree": 3, "disagree": 0}, "on_each_pair's_order": {"agree": 2, "disagree": 0, "too_close_to_tell": 1}, "mean_difference": -0.0567, "mean_absolute_difference_as_percent_of_the_mean_size": 4.0, "mean_absolute_difference_in_changes_between_members_as_percent_of_their_mean_size": 33.3}, "ωB97M-V against r²SCAN+rVV10": {"on_each_member's_sign": {"agree": 3, "disagree": 0}, "on_each_pair's_order": {"agree": 3, "disagree": 0}, "mean_difference": 0.203, "mean_absolute_difference_as_percent_of_the_mean_size": 14.4, "mean_absolute_difference_in_changes_between_members_as_percent_of_their_mean_size": 45.8}, "RPBE against r²SCAN+rVV10": {"on_each_member's_sign": {"agree": 3, "disagree": 0}, "on_each_pair's_order": {"agree": 2, "disagree": 0, "too_close_to_tell": 1}, "mean_difference": -0.0233, "mean_absolute_difference_as_percent_of_the_mean_size": 2.1, "mean_absolute_difference_in_changes_between_members_as_percent_of_their_mean_size": 29.2}, "CCSD(T) on a cluster against r²SCAN+rVV10": {"on_each_member's_sign": {"agree": 2, "disagree": 0}, "on_each_pair's_order": {"agree": 1, "disagree": 0}, "mean_difference": 0.375, "mean_absolute_difference_as_percent_of_the_mean_size": 28.0, "mean_absolute_difference_in_changes_between_members_as_percent_of_their_mean_size": 175.0}}}, {"quantity": "the largest rise on the whole way from the reactants to the products, any desorption included, in eV", "methods_and_checks": [{"for": ["0, (*Ge)(*Si)(*SiF)SiF, bond to *SiF (a dimer bond)"], "about": "Plane-wave PAW DFT on slabs in the DFT code, with no zero-point terms. A learned potential proposed the structures, r²SCAN+rVV10 converged them, and any other method is a single point on those. Where 17 saddles from the same search were set against experiments, mostly for small molecules on silicon and metals, r²SCAN+rVV10's energy from the gas was off by 0.38 eV on average (70% of their mean size), and too low in 16. Against seven measured activation energies of eliminations from silanes, halodisilanes and germanes in the gas, r²SCAN+rVV10 with zero-point terms was off by 0.18 eV on average (8%), and missed our mark on the changes between like reactions (0.28 eV off, or about 100% of their mean size). On those molecules ωB97M-V (7%) and CCSD(T) (5%) met our marks. The highest step of one atom's removal didn't predict the measured activation energies of eight whole etches of Si and SiO₂, and missed our mark. Three of those, all by halogens or their atoms, had a stage for which no path to a stable product was found, and the other five were off by 0.8 eV on average (about 80%). RPBE has no dispersion term, so can put a state that dispersion binds, as it does a large adsorbed molecule, far too high. The methods' agreement is therefore also counted without it."}, {"for": ["1, (*Ge)(*Si)SiF₂, bond to *Ge (a back bond)", "2, (*Si)SiF₃, bond to *Si (a back bond)"], "about": "Plane-wave PAW DFT on slabs in the DFT code, with no zero-point terms. A learned potential proposed the structures, r²SCAN+rVV10 converged them, and any other method is a single point on those. Where 17 saddles from the same search were set against experiments, mostly for small molecules on silicon and metals, r²SCAN+rVV10's energy from the gas was off by 0.38 eV on average (70% of their mean size), and too low in 16. Against seven measured activation energies of eliminations from silanes, halodisilanes and germanes in the gas, r²SCAN+rVV10 with zero-point terms was off by 0.18 eV on average (8%), and missed our mark on the changes between like reactions (0.28 eV off, or about 100% of their mean size). On those molecules ωB97M-V (7%) and CCSD(T) (5%) met our marks. The highest step of one atom's removal didn't predict the measured activation energies of eight whole etches of Si and SiO₂, and missed our mark. Three of those, all by halogens or their atoms, had a stage for which no path to a stable product was found, and the other five were off by 0.8 eV on average (about 80%). RPBE has no dispersion term, so can put a state that dispersion binds, as it does a large adsorbed molecule, far too high. The methods' agreement is therefore also counted without it. A value “on a cluster” is a hybrid's on the slab, corrected to the named method on a cluster that is cut from it, and so isn't independent of that hybrid's."}], "members": [{"member": "0, (*Ge)(*Si)(*SiF)SiF, bond to *SiF (a dimer bond)", "r²SCAN+rVV10": 1.56, "HSE06-D3(BJ)": 1.61, "rev-vdW-DF2": 1.46, "RPBE": 1.5, "ωB97M-V": 1.69}, {"member": "1, (*Ge)(*Si)SiF₂, bond to *Ge (a back bond)", "r²SCAN+rVV10": 1.32, "CCSD(T) on a cluster": 1.66, "HSE06-D3(BJ)": 1.47, "rev-vdW-DF2": 1.3, "RPBE": 1.39, "ωB97M-V": 1.56}, {"member": "2, (*Si)SiF₃, bond to *Si (a back bond)", "note": "Earlier steps left its group in a pit, and the value includes the relief of any strain there.", "r²SCAN+rVV10": 1.36, "CCSD(T) on a cluster": 1.77, "HSE06-D3(BJ)": 1.5, "rev-vdW-DF2": 1.31, "RPBE": 1.55, "ωB97M-V": 1.6}], "agreement": {"margin": 0.03, "all methods but RPBE and CCSD(T) on a cluster": {"on_each_member's_sign": {"agree": 3, "disagree": 0}, "on_each_pair's_order": {"agree": 2, "disagree": 0, "too_close_to_tell": 1}}, "all methods": {"on_each_member's_sign": {"agree": 3, "disagree": 0}, "on_each_pair's_order": {"agree": 1, "disagree": 1, "too_close_to_tell": 1}}, "HSE06-D3(BJ) against r²SCAN+rVV10": {"on_each_member's_sign": {"agree": 3, "disagree": 0}, "on_each_pair's_order": {"agree": 2, "disagree": 0, "too_close_to_tell": 1}, "mean_difference": 0.113, "mean_absolute_difference_as_percent_of_the_mean_size": 8.0, "mean_absolute_difference_in_changes_between_members_as_percent_of_their_mean_size": 41.7}, "rev-vdW-DF2 against r²SCAN+rVV10": {"on_each_member's_sign": {"agree": 3, "disagree": 0}, "on_each_pair's_order": {"agree": 2, "disagree": 0, "too_close_to_tell": 1}, "mean_difference": -0.0567, "mean_absolute_difference_as_percent_of_the_mean_size": 4.0, "mean_absolute_difference_in_changes_between_members_as_percent_of_their_mean_size": 33.3}, "ωB97M-V against r²SCAN+rVV10": {"on_each_member's_sign": {"agree": 3, "disagree": 0}, "on_each_pair's_order": {"agree": 3, "disagree": 0}, "mean_difference": 0.203, "mean_absolute_difference_as_percent_of_the_mean_size": 14.4, "mean_absolute_difference_in_changes_between_members_as_percent_of_their_mean_size": 45.8}, "RPBE against r²SCAN+rVV10": {"on_each_member's_sign": {"agree": 3, "disagree": 0}, "on_each_pair's_order": {"agree": 2, "disagree": 1}, "mean_difference": 0.0667, "mean_absolute_difference_as_percent_of_the_mean_size": 7.5, "mean_absolute_difference_in_changes_between_members_as_percent_of_their_mean_size": 104.2}, "CCSD(T) on a cluster against r²SCAN+rVV10": {"on_each_member's_sign": {"agree": 2, "disagree": 0}, "on_each_pair's_order": {"agree": 1, "disagree": 0}, "mean_difference": 0.375, "mean_absolute_difference_as_percent_of_the_mean_size": 28.0, "mean_absolute_difference_in_changes_between_members_as_percent_of_their_mean_size": 175.0}}}, {"quantity": "the saddle's energy from the gas, in eV", "methods_and_checks": [{"for": ["0, (*Ge)(*Si)(*SiF)SiF, bond to *SiF (a dimer bond)"], "about": "Plane-wave PAW DFT on slabs in the DFT code, with no zero-point terms. A learned potential proposed the structures, r²SCAN+rVV10 converged them, and any other method is a single point on those. Where 17 saddles from the same search were set against experiments, mostly for small molecules on silicon and metals, r²SCAN+rVV10's energy from the gas was off by 0.38 eV on average (70% of their mean size), and too low in 16. Against seven measured activation energies of eliminations from silanes, halodisilanes and germanes in the gas, r²SCAN+rVV10 with zero-point terms was off by 0.18 eV on average (8%), and missed our mark on the changes between like reactions (0.28 eV off, or about 100% of their mean size). On those molecules ωB97M-V (7%) and CCSD(T) (5%) met our marks. The highest step of one atom's removal didn't predict the measured activation energies of eight whole etches of Si and SiO₂, and missed our mark. Three of those, all by halogens or their atoms, had a stage for which no path to a stable product was found, and the other five were off by 0.8 eV on average (about 80%). RPBE has no dispersion term, so can put a state that dispersion binds, as it does a large adsorbed molecule, far too high. The methods' agreement is therefore also counted without it."}, {"for": ["1, (*Ge)(*Si)SiF₂, bond to *Ge (a back bond)", "2, (*Si)SiF₃, bond to *Si (a back bond)"], "about": "Plane-wave PAW DFT on slabs in the DFT code, with no zero-point terms. A learned potential proposed the structures, r²SCAN+rVV10 converged them, and any other method is a single point on those. Where 17 saddles from the same search were set against experiments, mostly for small molecules on silicon and metals, r²SCAN+rVV10's energy from the gas was off by 0.38 eV on average (70% of their mean size), and too low in 16. Against seven measured activation energies of eliminations from silanes, halodisilanes and germanes in the gas, r²SCAN+rVV10 with zero-point terms was off by 0.18 eV on average (8%), and missed our mark on the changes between like reactions (0.28 eV off, or about 100% of their mean size). On those molecules ωB97M-V (7%) and CCSD(T) (5%) met our marks. The highest step of one atom's removal didn't predict the measured activation energies of eight whole etches of Si and SiO₂, and missed our mark. Three of those, all by halogens or their atoms, had a stage for which no path to a stable product was found, and the other five were off by 0.8 eV on average (about 80%). RPBE has no dispersion term, so can put a state that dispersion binds, as it does a large adsorbed molecule, far too high. The methods' agreement is therefore also counted without it. A value “on a cluster” is a hybrid's on the slab, corrected to the named method on a cluster that is cut from it, and so isn't independent of that hybrid's."}], "members": [{"member": "0, (*Ge)(*Si)(*SiF)SiF, bond to *SiF (a dimer bond)", "r²SCAN+rVV10": 1.14, "HSE06-D3(BJ)": 1.29, "rev-vdW-DF2": 1.13, "RPBE": 1.5, "ωB97M-V": 1.28}, {"member": "1, (*Ge)(*Si)SiF₂, bond to *Ge (a back bond)", "r²SCAN+rVV10": 0.95, "CCSD(T) on a cluster": 1.35, "HSE06-D3(BJ)": 1.21, "rev-vdW-DF2": 1.02, "RPBE": 1.39, "ωB97M-V": 1.21}, {"member": "2, (*Si)SiF₃, bond to *Si (a back bond)", "note": "Earlier steps left its group in a pit, and the value includes the relief of any strain there.", "r²SCAN+rVV10": 1.04, "CCSD(T) on a cluster": 1.47, "HSE06-D3(BJ)": 1.31, "rev-vdW-DF2": 1.1, "RPBE": 1.55, "ωB97M-V": 1.27}], "agreement": {"margin": 0.03, "all methods but RPBE and CCSD(T) on a cluster": {"on_each_member's_sign": {"agree": 3, "disagree": 0}, "on_each_pair's_order": {"agree": 2, "disagree": 0, "too_close_to_tell": 1}}, "all methods": {"on_each_member's_sign": {"agree": 3, "disagree": 0}, "on_each_pair's_order": {"agree": 2, "disagree": 1}}, "HSE06-D3(BJ) against r²SCAN+rVV10": {"on_each_member's_sign": {"agree": 3, "disagree": 0}, "on_each_pair's_order": {"agree": 2, "disagree": 0, "too_close_to_tell": 1}, "mean_difference": 0.227, "mean_absolute_difference_as_percent_of_the_mean_size": 21.7, "mean_absolute_difference_in_changes_between_members_as_percent_of_their_mean_size": 63.2}, "rev-vdW-DF2 against r²SCAN+rVV10": {"on_each_member's_sign": {"agree": 3, "disagree": 0}, "on_each_pair's_order": {"agree": 2, "disagree": 0, "too_close_to_tell": 1}, "mean_difference": 0.04, "mean_absolute_difference_as_percent_of_the_mean_size": 4.5, "mean_absolute_difference_in_changes_between_members_as_percent_of_their_mean_size": 42.1}, "ωB97M-V against r²SCAN+rVV10": {"on_each_member's_sign": {"agree": 3, "disagree": 0}, "on_each_pair's_order": {"agree": 2, "disagree": 0, "too_close_to_tell": 1}, "mean_difference": 0.21, "mean_absolute_difference_as_percent_of_the_mean_size": 20.1, "mean_absolute_difference_in_changes_between_members_as_percent_of_their_mean_size": 63.2}, "RPBE against r²SCAN+rVV10": {"on_each_member's_sign": {"agree": 3, "disagree": 0}, "on_each_pair's_order": {"agree": 2, "disagree": 1}, "mean_difference": 0.437, "mean_absolute_difference_as_percent_of_the_mean_size": 41.9, "mean_absolute_difference_in_changes_between_members_as_percent_of_their_mean_size": 78.9}, "CCSD(T) on a cluster against r²SCAN+rVV10": {"on_each_member's_sign": {"agree": 2, "disagree": 0}, "on_each_pair's_order": {"agree": 1, "disagree": 0}, "mean_difference": 0.415, "mean_absolute_difference_as_percent_of_the_mean_size": 41.7, "mean_absolute_difference_in_changes_between_members_as_percent_of_their_mean_size": 33.3}}}, {"quantity": "the adsorption energy, in eV", "methods_and_checks": [{"for": ["0, (*Ge)(*Si)(*SiF)SiF, bond to *SiF (a dimer bond)"], "about": "Plane-wave PAW DFT on slabs in the DFT code, with no zero-point terms. A learned potential proposed the structures, r²SCAN+rVV10 converged them, and any other method is a single point on those. Where 17 saddles from the same search were set against experiments, mostly for small molecules on silicon and metals, r²SCAN+rVV10's energy from the gas was off by 0.38 eV on average (70% of their mean size), and too low in 16. Against seven measured activation energies of eliminations from silanes, halodisilanes and germanes in the gas, r²SCAN+rVV10 with zero-point terms was off by 0.18 eV on average (8%), and missed our mark on the changes between like reactions (0.28 eV off, or about 100% of their mean size). On those molecules ωB97M-V (7%) and CCSD(T) (5%) met our marks. The highest step of one atom's removal didn't predict the measured activation energies of eight whole etches of Si and SiO₂, and missed our mark. Three of those, all by halogens or their atoms, had a stage for which no path to a stable product was found, and the other five were off by 0.8 eV on average (about 80%). RPBE has no dispersion term, so can put a state that dispersion binds, as it does a large adsorbed molecule, far too high. The methods' agreement is therefore also counted without it."}, {"for": ["1, (*Ge)(*Si)SiF₂, bond to *Ge (a back bond)", "2, (*Si)SiF₃, bond to *Si (a back bond)"], "about": "Plane-wave PAW DFT on slabs in the DFT code, with no zero-point terms. A learned potential proposed the structures, r²SCAN+rVV10 converged them, and any other method is a single point on those. Where 17 saddles from the same search were set against experiments, mostly for small molecules on silicon and metals, r²SCAN+rVV10's energy from the gas was off by 0.38 eV on average (70% of their mean size), and too low in 16. Against seven measured activation energies of eliminations from silanes, halodisilanes and germanes in the gas, r²SCAN+rVV10 with zero-point terms was off by 0.18 eV on average (8%), and missed our mark on the changes between like reactions (0.28 eV off, or about 100% of their mean size). On those molecules ωB97M-V (7%) and CCSD(T) (5%) met our marks. The highest step of one atom's removal didn't predict the measured activation energies of eight whole etches of Si and SiO₂, and missed our mark. Three of those, all by halogens or their atoms, had a stage for which no path to a stable product was found, and the other five were off by 0.8 eV on average (about 80%). RPBE has no dispersion term, so can put a state that dispersion binds, as it does a large adsorbed molecule, far too high. The methods' agreement is therefore also counted without it. A value “on a cluster” is a hybrid's on the slab, corrected to the named method on a cluster that is cut from it, and so isn't independent of that hybrid's."}], "members": [{"member": "0, (*Ge)(*Si)(*SiF)SiF, bond to *SiF (a dimer bond)", "r²SCAN+rVV10": -0.42, "HSE06-D3(BJ)": -0.32, "rev-vdW-DF2": -0.33, "RPBE": 0.0, "ωB97M-V": -0.41}, {"member": "1, (*Ge)(*Si)SiF₂, bond to *Ge (a back bond)", "r²SCAN+rVV10": -0.37, "CCSD(T) on a cluster": -0.31, "HSE06-D3(BJ)": -0.26, "rev-vdW-DF2": -0.28, "RPBE": 0.06, "ωB97M-V": -0.35}, {"member": "2, (*Si)SiF₃, bond to *Si (a back bond)", "note": "Earlier steps left its group in a pit, and the value includes the relief of any strain there.", "r²SCAN+rVV10": -0.32, "CCSD(T) on a cluster": -0.3, "HSE06-D3(BJ)": -0.19, "rev-vdW-DF2": -0.2, "RPBE": 0.21, "ωB97M-V": -0.32}], "agreement": {"margin": 0.03, "all methods but RPBE and CCSD(T) on a cluster": {"on_each_member's_sign": {"agree": 3, "disagree": 0}, "on_each_pair's_order": {"agree": 2, "disagree": 0, "too_close_to_tell": 1}}, "all methods": {"on_each_member's_sign": {"agree": 0, "disagree": 2, "too_close_to_tell": 1}, "on_each_pair's_order": {"agree": 2, "disagree": 0, "too_close_to_tell": 1}}, "HSE06-D3(BJ) against r²SCAN+rVV10": {"on_each_member's_sign": {"agree": 3, "disagree": 0}, "on_each_pair's_order": {"agree": 3, "disagree": 0}, "mean_difference": 0.113, "mean_absolute_difference_as_percent_of_the_mean_size": 30.6, "mean_absolute_difference_in_changes_between_members_as_percent_of_their_mean_size": 30.0}, "rev-vdW-DF2 against r²SCAN+rVV10": {"on_each_member's_sign": {"agree": 3, "disagree": 0}, "on_each_pair's_order": {"agree": 3, "disagree": 0}, "mean_difference": 0.1, "mean_absolute_difference_as_percent_of_the_mean_size": 27.0, "mean_absolute_difference_in_changes_between_members_as_percent_of_their_mean_size": 30.0}, "ωB97M-V against r²SCAN+rVV10": {"on_each_member's_sign": {"agree": 3, "disagree": 0}, "on_each_pair's_order": {"agree": 2, "disagree": 0, "too_close_to_tell": 1}, "mean_difference": 0.01, "mean_absolute_difference_as_percent_of_the_mean_size": 2.7, "mean_absolute_difference_in_changes_between_members_as_percent_of_their_mean_size": 20.0}, "RPBE against r²SCAN+rVV10": {"on_each_member's_sign": {"agree": 0, "disagree": 2, "too_close_to_tell": 1}, "on_each_pair's_order": {"agree": 3, "disagree": 0}, "mean_difference": 0.46, "mean_absolute_difference_as_percent_of_the_mean_size": 124.3, "mean_absolute_difference_in_changes_between_members_as_percent_of_their_mean_size": 110.0}, "CCSD(T) on a cluster against r²SCAN+rVV10": {"on_each_member's_sign": {"agree": 2, "disagree": 0}, "on_each_pair's_order": {"agree": 0, "disagree": 0, "too_close_to_tell": 1}, "mean_difference": 0.04, "mean_absolute_difference_as_percent_of_the_mean_size": 11.6, "mean_absolute_difference_in_changes_between_members_as_percent_of_their_mean_size": 80.0}}}, {"quantity": "the reaction energy, in eV", "methods_and_checks": [{"for": ["0, (*Ge)(*Si)(*SiF)SiF, bond to *SiF (a dimer bond)"], "about": "Plane-wave PAW DFT on slabs in the DFT code, with no zero-point terms. A learned potential proposed the structures, r²SCAN+rVV10 converged them, and any other method is a single point on those. Where 17 saddles from the same search were set against experiments, mostly for small molecules on silicon and metals, r²SCAN+rVV10's energy from the gas was off by 0.38 eV on average (70% of their mean size), and too low in 16. Against seven measured activation energies of eliminations from silanes, halodisilanes and germanes in the gas, r²SCAN+rVV10 with zero-point terms was off by 0.18 eV on average (8%), and missed our mark on the changes between like reactions (0.28 eV off, or about 100% of their mean size). On those molecules ωB97M-V (7%) and CCSD(T) (5%) met our marks. The highest step of one atom's removal didn't predict the measured activation energies of eight whole etches of Si and SiO₂, and missed our mark. Three of those, all by halogens or their atoms, had a stage for which no path to a stable product was found, and the other five were off by 0.8 eV on average (about 80%). RPBE has no dispersion term, so can put a state that dispersion binds, as it does a large adsorbed molecule, far too high. The methods' agreement is therefore also counted without it."}, {"for": ["1, (*Ge)(*Si)SiF₂, bond to *Ge (a back bond)", "2, (*Si)SiF₃, bond to *Si (a back bond)"], "about": "Plane-wave PAW DFT on slabs in the DFT code, with no zero-point terms. A learned potential proposed the structures, r²SCAN+rVV10 converged them, and any other method is a single point on those. Where 17 saddles from the same search were set against experiments, mostly for small molecules on silicon and metals, r²SCAN+rVV10's energy from the gas was off by 0.38 eV on average (70% of their mean size), and too low in 16. Against seven measured activation energies of eliminations from silanes, halodisilanes and germanes in the gas, r²SCAN+rVV10 with zero-point terms was off by 0.18 eV on average (8%), and missed our mark on the changes between like reactions (0.28 eV off, or about 100% of their mean size). On those molecules ωB97M-V (7%) and CCSD(T) (5%) met our marks. The highest step of one atom's removal didn't predict the measured activation energies of eight whole etches of Si and SiO₂, and missed our mark. Three of those, all by halogens or their atoms, had a stage for which no path to a stable product was found, and the other five were off by 0.8 eV on average (about 80%). RPBE has no dispersion term, so can put a state that dispersion binds, as it does a large adsorbed molecule, far too high. The methods' agreement is therefore also counted without it. A value “on a cluster” is a hybrid's on the slab, corrected to the named method on a cluster that is cut from it, and so isn't independent of that hybrid's."}], "members": [{"member": "0, (*Ge)(*Si)(*SiF)SiF, bond to *SiF (a dimer bond)", "r²SCAN+rVV10": -1.7, "HSE06-D3(BJ)": -1.42, "rev-vdW-DF2": -1.47, "RPBE": -0.91, "ωB97M-V": -1.74}, {"member": "1, (*Ge)(*Si)SiF₂, bond to *Ge (a back bond)", "r²SCAN+rVV10": -1.18, "CCSD(T) on a cluster": -1.12, "HSE06-D3(BJ)": -0.92, "rev-vdW-DF2": -0.98, "RPBE": -0.6, "ωB97M-V": -1.16}, {"member": "2, (*Si)SiF₃, bond to *Si (a back bond)", "note": "Earlier steps left its group in a pit, and the value includes the relief of any strain there.", "r²SCAN+rVV10": -1.32, "CCSD(T) on a cluster": -1.44, "HSE06-D3(BJ)": -1.27, "rev-vdW-DF2": -1.31, "RPBE": -1.99, "ωB97M-V": -1.29}], "agreement": {"margin": 0.03, "all methods but RPBE and CCSD(T) on a cluster": {"on_each_member's_sign": {"agree": 3, "disagree": 0}, "on_each_pair's_order": {"agree": 3, "disagree": 0}}, "all methods": {"on_each_member's_sign": {"agree": 3, "disagree": 0}, "on_each_pair's_order": {"agree": 2, "disagree": 1}}, "HSE06-D3(BJ) against r²SCAN+rVV10": {"on_each_member's_sign": {"agree": 3, "disagree": 0}, "on_each_pair's_order": {"agree": 3, "disagree": 0}, "mean_difference": 0.197, "mean_absolute_difference_as_percent_of_the_mean_size": 14.0, "mean_absolute_difference_in_changes_between_members_as_percent_of_their_mean_size": 44.2}, "rev-vdW-DF2 against r²SCAN+rVV10": {"on_each_member's_sign": {"agree": 3, "disagree": 0}, "on_each_pair's_order": {"agree": 3, "disagree": 0}, "mean_difference": 0.147, "mean_absolute_difference_as_percent_of_the_mean_size": 10.5, "mean_absolute_difference_in_changes_between_members_as_percent_of_their_mean_size": 42.3}, "ωB97M-V against r²SCAN+rVV10": {"on_each_member's_sign": {"agree": 3, "disagree": 0}, "on_each_pair's_order": {"agree": 3, "disagree": 0}, "mean_difference": 0.00333, "mean_absolute_difference_as_percent_of_the_mean_size": 2.1, "mean_absolute_difference_in_changes_between_members_as_percent_of_their_mean_size": 13.5}, "RPBE against r²SCAN+rVV10": {"on_each_member's_sign": {"agree": 3, "disagree": 0}, "on_each_pair's_order": {"agree": 2, "disagree": 1}, "mean_difference": 0.233, "mean_absolute_difference_as_percent_of_the_mean_size": 48.6, "mean_absolute_difference_in_changes_between_members_as_percent_of_their_mean_size": 280.8}, "CCSD(T) on a cluster against r²SCAN+rVV10": {"on_each_member's_sign": {"agree": 2, "disagree": 0}, "on_each_pair's_order": {"agree": 1, "disagree": 0}, "mean_difference": -0.03, "mean_absolute_difference_as_percent_of_the_mean_size": 7.2, "mean_absolute_difference_in_changes_between_members_as_percent_of_their_mean_size": 128.6}}}]}